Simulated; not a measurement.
{"formula": "C18H10F8", "space_group": "P-1", "property": "refractive index and optical absorption", "method": {"name": "r²SCAN+rVV10 by independent particles, moved to HSE06's gap, without excitons, local fields, phonons or spin–orbit coupling", "program": "dft", "known_error": "In our tests on three crystals of molecules or rare-gas atoms the refractive index was 6 to 9% too high, partly because their relaxed cells are denser than the measured ones."}, "notes": ["Local fields, which are strong in a molecule or a molecular ion, would lower the index most along its bonds, and can halve the birefringence.", "The onsets rest on HSE06's gap, which is too narrow in such crystals, and leave out excitons, which lower a real edge and so take back much of that error, or reverse it. In our two tests, that gap lay 0.3 and 0.4 eV above the measured edge of absorption.", "Coordinates of k are in the reciprocal axes of the conventional cell.", "The remaining notes are on the crystal's structure and ground state.", "In a crystal of molecules, the gap in r²SCAN+rVV10 was typically 35 to 45% narrower than by G₀W₀ in our tests."], "structure": {"cell": {"a": 4.716, "b": 7.601, "c": 10.931, "alpha": 104.68, "beta": 96.3, "gamma": 103.74}, "sites": [["C", "2i", 0.0374, 0.4042, 0.3531], ["C", "2i", 0.0536, 0.2554, 0.4014], ["C", "2i", 0.1205, 0.0087, 0.0487], ["C", "2i", 0.1581, 0.9178, 0.6421], ["C", "2i", 0.2012, 0.6216, 0.7427], ["C", "2i", 0.2117, 0.4591, 0.7957], ["C", "2i", 0.3281, 0.1749, 0.1078], ["C", "2i", 0.3929, 0.9414, 0.7378], ["C", "2i", 0.4232, 0.7959, 0.7915], ["H", "2i", 0.1312, 0.8801, 0.073], ["H", "2i", 0.14, 0.0321, 0.6024], ["H", "2i", 0.2093, 0.5366, 0.3894], ["H", "2i", 0.305, 0.2961, 0.0767], ["H", "2i", 0.4419, 0.923, 0.2285], ["F", "2i", 0.0178, 0.695, 0.2621], ["F", "2i", 0.2029, 0.5019, 0.9227], ["F", "2i", 0.2847, 0.2808, 0.495], ["F", "2i", 0.4606, 0.4023, 0.7819]], "relaxed_in": "r²SCAN+rVV10", "starting_structure": "a measured one from the Crystallography Open Database"}, "values": {"refractive_index_at_long_wavelengths": 1.87, "electronic_permittivity": 3.66, "refractive_index_at_589_nm": 2.1, "refractive_index_at_589_nm_by_polarisation": {"at 44° from a": 1.5, "at 16° from b": 1.81, "at 47° from a": 3.0}, "birefringence_at_long_wavelengths": 0.916, "birefringence_at_589_nm": 1.498, "abbe_number": 2.8, "onset_of_direct_absorption_at_1_per_μm_eV": 2.78, "onset_above_band_gap_eV": 0.06, "onset_of_direct_absorption_at_10_per_μm_eV": 2.78, "direct_absorption_at_589_nm_per_μm": 0, "efficiency_of_an_ideal_solar_cell_0.5_μm_thick_by_direct_absorption_percent": 5.4}, "ground_state": {"method": "r²SCAN+rVV10", "program": "dft", "energy_above_hull_meV_per_atom": 262, "magnetic_order": "none"}, "notes_on_the_results": {"notes": ["Every transition is moved up by 0.59 eV, which makes the least direct gap 2.78 eV, as in HSE06. The band gap in HSE06 is 2.72 eV, and without phonons nothing is absorbed between the two.", "The transition across r²SCAN+rVV10's least direct gap, at the zone-boundary point k = (0.5, −0.5, 0), is allowed: its Kane energy 2|p|²/m is 2.57 eV, as a mean over polarisations.", "Some polarisation reaches 1 per μm at 2.78 eV, and each has done so by 3.86 eV. But they don't all reach it at once until 4.80 eV.", "Up to 10 eV, the mean ε₂, smoothed by 0.1 eV, has 7 peaks, of which the lowest in energy and the most prominent are 12 at 2.9 eV, 2.5 at 5.8 eV, 2.5 at 6.4 eV and 1.3 at 7.8 eV.", "The mean indices, the absorption, its onsets and the efficiency are from n and k averaged over the three principal polarisations, whose permittivities are the eigenvalues of the complex tensor. The electronic permittivity is the mean of those eigenvalues in the static limit, and so needn't be the mean index squared.", "Sunlight (AM1.5G) offers 3.8 mA/cm² above the band gap of 2.72 eV, of which a film 500 nm thick on a mirror, with no reflection at its front, absorbs 2.4 by direct transitions. With only the radiative loss of a perfect absorber with that gap, a film's efficiency would be 5.4%.", "At photon energies where a polarisation has a negative ε₁ and an ε₂ under 0.05, it reflects light and hardly absorbs it, so its k counts as zero in the absorption, the onsets and the efficiency. That holds for a uniform film, and for these smeared lines, which have no far tails. Lines with tails could absorb much of that light, and so could a film of very fine grains, unless all three ε₁ are negative. Counting that k would raise the efficiency from 5.4 to 7.2%.", "The remaining notes are on the crystal's structure and ground state.", "Its volume ends 5% smaller than in the measured structure from which it began. The calculation leaves out thermal and zero-point expansion."]}, "run_times": {"this_property": ["HSE06 single point with band energies (36 atoms, 30 k-points, bands at 6 k-points): 23 s on 16 vCPUs (AMD EPYC).", "r²SCAN+rVV10 single point with independent-particle optics (36 atoms, 60 k-points, 30-point k-mesh for the optics, 157 bands, k·p interpolation between the k-points): 22 s on 16 vCPUs (AMD EPYC).", "r²SCAN+rVV10 single point with independent-particle optics (36 atoms, 60 k-points, 1 k-point for the optics, 47 empty bands): 21 s on 16 vCPUs (AMD EPYC).", "Together these used 18 vCPU-minutes."]}}